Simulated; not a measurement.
{"formula": "BaAsO3", "space_group": "P1", "property": "dielectric response", "method": {"name": "r²SCAN perturbation theory, at 0 K", "program": "dft", "known_error": "In our tests against measurements, in r²SCAN, electronic permittivities of main-group and closed-shell compounds were typically 4% too high (65 crystals), and static ones under 20 were 4% off (85, mostly measured at room temperature)."}, "notes": ["The indices and the reflectance, at normal incidence, hold well below the gap and above the vibrations, and the polarisability is by Clausius and Mossotti's relation. A single permittivity is a mean over directions, and the single index and the reflectance follow from the mean electronic permittivity. The principal indices are listed lowest first, and the birefringence is their spread.", "Tensors have x along a and y in the plane of a and b, and a Born tensor is that of the atom at its site's listed position, with a row for each direction of the field. An element's sites are numbered in the structure's order.", "The listed frequencies are harmonic, at Γ and transverse, with each degenerate set given once. Stability away from Γ wasn't calculated.", "The static permittivity is for a cell that keeps its shape, so it leaves out any part from a piezoelectric strain.", "The remaining notes are on the crystal's structure and ground state.", "The gap in r²SCAN is typically 20 to 30% too narrow, by our tests."], "caution": "The crystal's structure or ground state is in some doubt; see the notes after the results.", "structure": {"cell": {"a": 5, "b": 5.598, "c": 7.344, "alpha": 107.99, "beta": 108.16, "gamma": 89.46}, "sites": [["Ba", "1a", 0, 0, 0], ["Ba", "1a", 0.2046, 0.6677, 0.465], ["As", "1a", 0.5173, 0.4903, -0.0176], ["As", "1a", 0.6367, 0.1814, 0.5643], ["O", "1a", 0.2998, 0.0994, 0.3915], ["O", "1a", 0.3439, 0.6889, 0.8653], ["O", "1a", 0.3907, 0.4021, 0.1387], ["O", "1a", 0.5147, 0.2047, 0.7962], ["O", "1a", 0.7669, 0.8968, 0.5734], ["O", "1a", 0.8583, 0.6039, 0.0954]], "relaxed_in": "r²SCAN", "starting_structure": "a calculated one from the Open Quantum Materials Database"}, "values": {"static_permittivity": 9.69, "electronic_permittivity": 3.08, "ionic_permittivity": 6.61, "refractive_index": 1.75, "principal_refractive_indices": [1.721, 1.76, 1.783], "birefringence": 0.062, "reflectance_below_the_gap": 0.075, "electronic_polarisability_Å3_per_formula_unit": 9.04, "static_permittivity_tensor": [[10.2, -1.33, -0.82], [-1.33, 9.36, 1.02], [-0.82, 1.02, 9.51]], "electronic_permittivity_tensor": [[3.02, -0.08, 0.02], [-0.08, 3.09, -0.04], [0.02, -0.04, 3.13]], "born_charges_e": [{"site": "Ba1", "mean": 2.74, "tensor": [[2.59, 0.08, 0.39], [-0.05, 2.93, -0.14], [0.21, -0.2, 2.71]]}, {"site": "Ba2", "mean": 2.73, "tensor": [[2.65, -0.1, -0.06], [-0.09, 2.65, -0.09], [-0.06, 0.03, 2.9]]}, {"site": "As1", "mean": 3.4, "tensor": [[3.41, -0.23, -0.21], [0.08, 3.33, 0.01], [0, 0.39, 3.46]]}, {"site": "As2", "mean": 2.08, "tensor": [[1.98, -0.46, 0.14], [-0.48, 1.76, -0.03], [0.15, -0.28, 2.5]]}, {"site": "O1", "mean": -1.86, "tensor": [[-1.73, -0.27, -0.75], [0.07, -1.58, 0.22], [-1.1, -0.06, -2.28]]}, {"site": "O2", "mean": -1.82, "tensor": [[-1.7, 0.6, -0.12], [0.51, -2.1, 0.45], [-0.03, 0.31, -1.64]]}, {"site": "O3", "mean": -1.76, "tensor": [[-1.88, -0.45, 0.57], [-0.44, -1.59, 0.07], [0.49, 0.17, -1.82]]}, {"site": "O4", "mean": -1.9, "tensor": [[-1.55, 0.18, 0.65], [0.33, -1.46, -0.52], [0.92, -0.27, -2.68]]}, {"site": "O5", "mean": -1.81, "tensor": [[-1.8, 0.93, -0.11], [0.44, -2.32, 0.05], [-0.01, -0.01, -1.32]]}, {"site": "O6", "mean": -1.8, "tensor": [[-1.96, -0.28, -0.5], [-0.36, -1.62, -0.03], [-0.58, -0.09, -1.82]]}], "infrared_active_frequencies_cm-1": [48, 67, 72, 94, 102, 114, 120, 131, 139, 167, 179, 196, 236, 276, 293, 324, 353, 379, 392, 408, 475, 690, 700, 784, 816, 844, 864], "permittivity_that_each_adds": [0.15, 0.92, 0.06, 0.65, 0.55, 0.45, 0.51, 0.95, 0.19, 0.17, 0.17, 0.33, 0.07, 0.08, 0.22, 0.13, 0.18, 0.02, 0.09, 0.09, 0.14, 0.17, 0.14, 0.01, 0.06, 0.05, 0.05], "other_optical_frequencies_cm-1": [], "highest_polar_longitudinal_frequency_cm-1": 894}, "ground_state": {"method": "r²SCAN", "program": "dft", "energy_above_hull_meV_per_atom": 81, "magnetic_order": "none"}, "notes_on_the_results": {"notes": ["Of the 6.61 that the ions add to the mean permittivity, 0.95 comes from the vibration at 131 cm⁻¹ (kinetic energy 39% O, 34% Ba and 27% As), 0.92 from that at 67 cm⁻¹ (48% O, 38% Ba and 14% As) and 0.65 from that at 94 cm⁻¹ (60% Ba, 27% As and 12% O). The lowest vibration that adds 0.1 or more is at 48 cm⁻¹ (50% Ba, 31% O and 19% As), and adds 0.15. The polar vibrations' mean frequency, weighted by what each adds and taken over inverse squares, is 107 cm⁻¹.", "The lowest optical vibration's kinetic energy is 50% Ba, 31% O and 19% As, and the highest one's 84% O and 16% As.", "The remaining notes are on the crystal's structure and ground state.", "The crystal's relaxation moved far from the starting structure."]}, "run_times": {"this_property": ["r²SCAN DFPT Γ-point phonons, permittivity and Born charges with their ground state (10 atoms, 48 k-points, further k-points of its own for the field's response): 31 s on 16 vCPUs (Intel Xeon)."]}}